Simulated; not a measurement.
{"fragment": "HBr", "formula": "HBr", "covered_by": "I*, 7 in the cell, or 6.2 a nm²", "face": "Mo(110)", "about": "Part of a network of reactions for the thermal atomic layer deposition of Mo on itself. The slab was cut from the crystal at rev-vdW-DF2's lattice (a = 3.149 Å), and is 6.7 Å thick, with its lowest 50% of atoms held. In rev-vdW-DF2's tests of this slab with Cl, CO and an adatom, a finer k-mesh than the energies' moved an energy of adsorption by up to 0.03 eV (1.5%), a wider cell (where the site was the same) by 0.02 eV (0.8%), and more held layers by 0.02 eV (0.9%), where the percentages are of those energies' mean size. ", "method": "Plane-wave PAW DFT in our DFT code. rev-vdW-DF2 made the structures and vibrations, from starts that learned potentials proposed, and r²SCAN+rVV10, optB88-vdW and RPBE are single points on those structures. optB88-vdW is close kin to rev-vdW-DF2, so their agreement shows little. RPBE has no dispersion, so it binds large fragments too weakly, to the slab and to each other. A star marks what is adsorbed. Energies are electronic, with no zero-point energy unless they say so. PET-MAD ran with D3 dispersion. The slab is Mo64, with its lowest 32 atoms held, in a cell of 1.12 nm² by 25 Å, with a dipole correction. Its k-mesh is 2×2 shifted for structures and 3×3 for energies, which are extrapolated from a Gaussian smearing of 0.2 eV. Each energy had a search for lower electronic states. rev-vdW-DF2's also tested for a magnet, and the other methods have spin only where it found one. In a bond or a structure the slab's atoms are marked (s) and the layer's (l), and z is from the slab's highest atom under the layer alone. Atoms count as bonded within 1.22 times the sum of their covalent radii plus 0.1 Å, and hollows of different stacking aren't told apart. Wavenumbers are with the slab held still, so by the reduced mass the stretch of a bond to one of its atoms is too low, by up to about half where that atom is much the lighter. The layer is held still too, so the stretch of a heavy atom's bond to one of its light atoms can be several times too low. The layer's copies are spectators, and whatever the equation names is added to them. Every structure has that same count, which stay whole on the slab but are arranged anew, and its energy is taken against the layer alone, as its own search arranged it, which needn't be the lowest way. What is added can squeeze the spectators into the rest of a small cell, which can cost more than on a wide face at this coverage. Only a metal atom that is added, bare or in a complex, may bond to spectators, and not if one of its ligands is their like. Any other bond to one counts as another species, and so as another step. Whether such a layer would form, or last at a process's temperature, isn't tested here.", "the_layer_alone_in_rev-vdW-DF2": {"copies_by_their_bonds": {"I to 3 Mo": 6, "I to 4 Mo": 1}}, "known_errors": ["Against 9 binding energies of H, O and small molecules on Ru, Rh and Ir, derived from measurements, the mean absolute error was 0.33 eV (29% of the mean size) in rev-vdW-DF2, 0.49 (43%) in r²SCAN+rVV10, 0.33 (29%) in optB88-vdW and 0.29 (25%) in RPBE. In rev-vdW-DF2, all of them were too strong. RPBE's error is mostly that of NH₃ and two alkanes, which it binds too weakly or not at all. In rev-vdW-DF2, 7 differences between them of over 0.2 eV (0.61 on average) were 25% off, and 100% had the right sign. So rev-vdW-DF2 missed our pass mark (0.2 eV and 25%, with differences under 50% off and 85% right in sign). Trends between faces are barely tested. No measured case had a halogen, a precursor or a large ligand, or was on Mo or a compound.", "That check is of clean faces. Among spectators only two values were checked, water's binding among O on Ru and CO's barrier to burning among O on Rh (with 0.44 of a layer, against the measured 0.5), and the mean absolute error was 0.18 eV (20% of the mean size) in rev-vdW-DF2, 0.33 (37%) in r²SCAN+rVV10, 0.18 (21%) in optB88-vdW and 0.27 (30%) in RPBE. These are too few for a pass.", "A lower arrangement may exist. A fragment that is no step's reactant has seldom had such a start.", "Of 161 random states and tops on covered faces, a search twice as long from another seed found one lower by over 0.1 eV for 29 (18%), by 1.12 eV at most, and only a higher one for 25. It found one for 1 of the 2 that had none.", "In 14 random cases with no spin in the narrower cells, VASP's r²SCAN+rVV10 gave the saddles' heights over their two ends within 0.008 eV of this program's on average (1.0% of their mean size), and 0.04 eV at worst."], "search": "The learned potential PET-MAD relaxed 72 starts, and then 32 changes to the lowest. Some were set aside, as it broke up (17 starts); it bonded to a spectator (1 start). Another learned potential relaxed the lowest again. DFT relaxed 5 of the proposed structures.", "reaction": "HBr(g) → HBr*", "its_energy_eV": {"covered": {"rev-vdW-DF2": -0.25, "r²SCAN+rVV10": -0.27, "optB88-vdW": -0.27, "RPBE": 0.53, "range": "0.80 eV, 242% of their mean size (0.02 eV without RPBE)", "signs": "differ, but only by RPBE's"}, "clean": {"rev-vdW-DF2": -0.52, "r²SCAN+rVV10": -0.58, "optB88-vdW": -0.5, "RPBE": 0.05}}, "rise_from_the_clean_face_eV": {"rev-vdW-DF2": 0.27, "r²SCAN+rVV10": 0.31, "optB88-vdW": 0.24, "RPBE": 0.49, "range": "0.25 eV, 76% of their mean size (0.07 eV without RPBE)", "signs": "agree"}, "in_rev-vdW-DF2": {"bonded": "Br to 1 Mo", "bonded_on_the_clean_face": "Br to 2 Mo", "bonds_to_the_slab_Å": {"Br1–Mo(s)": [2.75]}, "own_bonds_Å": {"Br1–H2": 1.55}, "bader_charge_e": -0.13, "bader_charges_e": {"Br1": -0.28, "H2": 0.15}, "work_function_eV": {"the_layer_alone": 4.12, "with_it": 4.08}, "wavenumbers_cm-1": "64 90 114 445 558 1379", "to_the_nearest_spectators_Å": ["H2–I(l) 2.15", "Br1–I(l) 3.67", "Br1–I(l) 3.83"], "structure_Å": "Br1 0.00 0.00 2.57; H2 1.35 0.71 2.88; Mo(s) 0.51 -0.29 -0.12; I(l) 3.25 1.60 2.40; I(l) -0.28 -3.64 2.23; I(l) -3.69 -0.95 2.21"}, "run_times": ["a search for a fragment's layers with the learned potential PET-MAD (74 atoms): 528 s on 16 vCPUs (AMD EPYC).", "anneals by molecular dynamics, and relaxations with a learned potential, and not DFT (71 atoms): 73 s on one shared H100.", "relaxations with a learned potential, and not DFT, 2 runs (71 to 73 atoms): 1 to 2 s each on one shared H100.", "rev-vdW-DF2 relaxation of a slab in our DFT code, 10 runs (71 to 73 atoms): 49 to 272 s each on 16 vCPUs (AMD EPYC, Intel Xeon).", "rev-vdW-DF2 single point on a slab in our DFT code, with a search for lower electronic states, 5 runs (71 to 73 atoms): 24 to 478 s each on 16 vCPUs (AMD EPYC, Intel Xeon).", "a search for a fragment's poses with the learned potential PET-MAD (66 atoms): 82 s on 16 vCPUs (AMD EPYC).", "a search for a fragment's poses among spectators with the learned potential PET-MAD (73 atoms): 301 s on 16 vCPUs (AMD EPYC).", "r²SCAN+rVV10 single point on a slab in our DFT code, with a search for lower electronic states, 2 runs (71 to 73 atoms): 271 to 357 s each on 16 vCPUs (AMD EPYC, Intel Xeon).", "optB88-vdW single point on a slab in our DFT code, with a search for lower electronic states, 2 runs (71 to 73 atoms): 50 to 58 s each on 16 vCPUs (AMD EPYC).", "RPBE single point on a slab in our DFT code, with a search for lower electronic states, 2 runs (71 to 73 atoms): 38 to 70 s each on 16 vCPUs (AMD EPYC, Intel Xeon).", "rev-vdW-DF2 force constants of an adsorbate by finite differences in our DFT code (73 atoms): 245 s on 16 vCPUs (Intel Xeon)."]}